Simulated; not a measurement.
{"formula": "Rb2Ca2(SO4)3", "space_group": "P2_13", "property": "refractive index and optical absorption", "method": {"name": "r²SCAN by independent particles, moved to HSE06's gap, without excitons, local fields, phonons or spin–orbit coupling", "program": "dft", "known_error": "In our tests on 54 crystals with direct gaps over 1.2 eV, it missed the refractive index measured below the gap by 3% on average, while Abbe numbers were about a quarter too high, and absorption near the edge was often only half the measured."}, "notes": ["The onsets share the error of HSE06's gap. In our tests on 19 crystals other than halides to which it gave over 6 eV, HSE06 missed the measured gap, mostly an edge of absorption, by 0.65 eV on average, and was usually too narrow.", "The remaining notes are on the crystal's structure and ground state.", "The gap in r²SCAN is typically 20 to 30% too narrow, by our tests."], "values": {"refractive_index_at_long_wavelengths": 1.55, "electronic_permittivity": 2.4, "refractive_index_at_589_nm": 1.56, "abbe_number": 80, "onset_of_direct_absorption_at_1_per_μm_eV": 8.67, "onset_above_band_gap_eV": 1.34, "onset_of_direct_absorption_at_10_per_μm_eV": 8.88, "direct_absorption_at_589_nm_per_μm": 0, "efficiency_of_an_ideal_solar_cell_0.5_μm_thick_by_direct_absorption_percent": 0.0}, "structure": {"cell": {"a": 10.609}, "sites": [["Rb", "4a", 0.0499, 0.0499, 0.0499], ["Rb", "4a", 0.8153, 0.8153, 0.8153], ["Ca", "4a", 0.3309, 0.3309, 0.3309], ["Ca", "4a", 0.5915, 0.5915, 0.5915], ["S", "12b", 0.0105, 0.2237, 0.3754], ["O", "12b", -0.0001, 0.0927, 0.3285], ["O", "12b", 0.0102, 0.0675, 0.7401], ["O", "12b", 0.0371, 0.8113, 0.2219], ["O", "12b", 0.0935, 0.8573, 0.7533]], "relaxed_in": "r²SCAN", "starting_structure": "a measured one from the Crystallography Open Database"}, "measured": ["The measured refractive index is 1.52, on a powder (Swanson et al., NBS Monograph 25, Section 7, 1969).", "An index that is measured with visible or near-infrared light lies above its long-wavelength limit, and the more so the nearer the light is to the gap."], "ground_state": {"method": "r²SCAN", "program": "dft", "energy_above_hull_meV_per_atom": 2, "magnetic_order": "none"}, "notes_on_the_results": {"notes": ["Every transition is moved up by 1.11 eV, which makes the least direct gap 7.33 eV, as in HSE06. That is also its band gap.", "The transition across r²SCAN's least direct gap, at Γ, is forbidden or nearly so: its Kane energy 2|p|²/m is under 0.01 eV. The first transition at that point whose mean Kane energy is 1 eV or more lies 1.66 eV higher.", "Direct absorption that is under 1 per μm, but can still matter in a thick piece, begins at the least direct gap of 7.33 eV.", "Up to 14 eV, the mean ε₂, smoothed by 0.1 eV, has peaks of 1.7 at 9.4 eV and 3.5 at 11.3 eV."]}, "run_times": {"this_property": ["HSE06 single point with band energies (76 atoms, 4 k-points, bands at 3 k-points): 51 s on 32 vCPUs (AMD EPYC).", "r²SCAN single point with independent-particle optics (76 atoms, 3×3×3 k-mesh, 558 bands, k·p interpolation between the k-points): 80 s on 16 vCPUs (AMD EPYC).", "r²SCAN single point with independent-particle optics (76 atoms, 3×3×3 k-mesh, 1 k-point for the optics, 204 empty bands): 64 s on 16 vCPUs (AMD EPYC).", "Together these used 66 vCPU-minutes."]}}